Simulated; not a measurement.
{"formula": "Mn2AsP", "space_group": "P-6m2", "property": "altermagnetism and spin splitting", "method": {"name": "r²SCAN", "program": "dft", "known_error": "Its classing of a given order agreed with a second analysis for all 137 antiferromagnets in our tests, so it is as sure as the calculated order and structure."}, "notes": ["These values belong to the calculated collinear order, which may well not be the real one, and another order would have others.", "In the calculated order, spins are opposed in all of the Mn–Mn pairs at 2.68 Å and in none at 2.99 Å. The real crystal's pattern can be another.", "The remaining notes are on the crystal's structure and ground state.", "r²SCAN can give a metal moments that are too large, or that the real one lacks, and can choose the wrong order.", "r²SCAN's large moments on Mn made several metals' volumes over 5% too large in our tests."], "caution": "The crystal's structure or ground state is in some doubt; see the notes after the results.", "values": {"is_altermagnet": false, "largest_spin_moment_within_a_sphere_μB": 3.35, "best_other_order_less_best_altermagnet_meV_per_magnetic_atom": -108}, "structure": {"cell": {"a": 3.563, "c": 5.678}, "sites": [["Mn", "2g", 0, 0, 0.2636], ["As", "1c", "1/3", "2/3", 0], ["P", "1f", "2/3", "1/3", 0.5]], "relaxed_in": "r²SCAN", "starting_structure": "a calculated one from the Open Quantum Materials Database"}, "ground_state": {"method": "r²SCAN", "program": "dft", "energy_above_hull_meV_per_atom": 18, "magnetic_order": "antiferromagnetic"}, "notes_on_the_results": {"notes": ["It isn't an altermagnet, since a translation takes one spin's atoms to the other's, which makes the two spins' bands the same at every k-point. Of the orders that were searched, the best altermagnet lies 108 meV per Mn higher. That compares the best order of each sort on the structure and k-points of the search's rougher runs, and so leaves out what each gains by relaxing.", "The remaining notes are on the crystal's structure and ground state.", "The crystal's relaxation began in space group Pmn2_1 with 8 atoms in the primitive cell, and ended within 0.03 Å of the higher symmetry of space group P-6m2.", "Against the structure on which the magnetic orders were first compared, the lowest one's relaxation strains the crystal by up to 2.2%."]}}